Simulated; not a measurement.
{"formula": "BaMg2", "space_group": "Fd-3m", "property": "Bader charges", "method": {"name": "r²SCAN, with Bader's analysis of the density", "program": "our DFT code", "known_error": "In our tests on over 100 crystals, our DFT code's and VASP's mean charges of an element differed by 0.01 e in the median, and by about 0.3 e at most, in perchlorates, where our DFT code's match a calculation with all the electrons."}, "notes": ["A Bader charge is not an oxidation state: in a salt it's usually smaller, and in an alloy it also counts how the atoms share the space.", "Our own script averages the atoms' charges, and gives any maximum of the density on a bond between two like atoms of a non-metal or metalloid to those atoms.", "Electrons between the atoms, as in an electride, count as an atom's unless the density has a maximum there."], "values": {"mean_charges_e": {"Ba": 0.94, "Mg": -0.47}, "mean_basin_volumes_Å3": {"Ba": 34.1, "Mg": 34.4}}, "structure": {"origin_choice": 2, "cell": {"a": 9.37}, "sites": [["Ba", "8a", 0.125, 0.125, 0.125], ["Mg", "16d", 0.5, 0.5, 0.5]], "relaxed_in": "r²SCAN", "starting_structure": "a calculated one from the Open Quantum Materials Database"}, "ground_state": {"method": "r²SCAN", "program": "our DFT code", "energy_above_hull_meV_per_atom": 15, "magnetic_order": "none"}, "notes_on_the_results": {"notes": ["The remaining notes are on the crystal's structure and ground state.", "The crystal lies 15 meV per atom above another structure of this formula, a measured one (COD 4311321) in space group P6_3/mmc."]}, "run_times": {"this_property": ["Our DFT code, r²SCAN single point with Bader charges (6 atoms, 432 k-points): 8 s on 4 vCPUs (AMD EPYC)."]}}